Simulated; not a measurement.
{"formula": "Cs2PdI6", "space_group": "Fm-3m", "property": "phonon spectrum", "method": {"name": "harmonic phonons by finite displacements in r²SCAN+rVV10", "program": "The DFT code for the forces and phonopy 4.13 for the interpolation, with our own scripts for the force constants and sums", "known_error": "In our tests on crystals that r²SCAN makes metals without moments, the entropy at 298 K was typically 2% from the measured one and at worst 13% too low (13 crystals), the highest optical frequency at Γ, without any longitudinal shift, typically 4% and at worst 14% (14), and the zone's boundary wasn't tested."}, "notes": ["The force constants are from frozen waves at 3 distinct wavevectors, on a superlattice that is at least 15 Å across. The softest waves were calculated again with more k-points.", "The electrons are smeared by 0.15 eV, which weakens any anomaly that comes from the Fermi surface.", "The sums over the modes are given whether or not the crystal survives to each temperature, and leave out anharmonicity, thermal expansion and the electrons' part.", "The k-points can move a metal's low modes far: in our tests a denser mesh raised one by half in one metal, and made a large imaginary one real in another.", "An instability that the Fermi surface causes between the calculated wavevectors could be missed, as could a weak one to a uniform strain.", "The Debye temperature is that of a Debye spectrum with the same mean frequency, and can lie far from the usual one, which rests on the sound waves.", "The dispersion's lines are in the reciprocal axes of the conventional cell, and run from Γ up to the wave that doubles the primitive cell. A point with * is interpolated, which is least sure for the lowest branches, and can make a real mode imaginary.", "The values leave out spin–orbit coupling."], "caution": "Some of these results are doubtful; see the notes after them.", "values": {"has_imaginary_modes": false, "highest_frequency_cm-1": 199, "optical_frequencies_at_gamma_cm-1": [30, 30, 30, 44, 44, 44, 55, 55, 55, 62, 62, 62, 82, 82, 82, 89, 89, 89, 110, 110, 134, 199, 199, 199], "frequencies_at_zone_boundary_cm-1": {"L": [22, 22, 30, 30, 37, 45, 51, 51, 52, 52, 54, 56, 56, 66, 66, 74, 77, 77, 85, 85, 95, 111, 111, 131, 189, 189, 199], "X": [32, 32, 32, 33, 33, 42, 49, 49, 52, 55, 55, 58, 60, 67, 67, 72, 72, 77, 88, 88, 88, 110, 110, 130, 186, 192, 192]}, "dispersion_cm-1": {"(ζ, 0, 0)": {"ζ = 0": [0, 0, 0, 30, 30, 30, 44, 44, 44, 55, 55, 55, 62, 62, 62, 82, 82, 82, 89, 89, 89, 110, 110, 134, 199, 199, 199], "ζ = 1/2*": [20, 20, 28, 31, 34, 34, 46, 46, 48, 55, 55, 58, 61, 63, 63, 78, 78, 80, 88, 88, 88, 110, 110, 132, 193, 196, 196], "ζ = 1": [32, 32, 32, 33, 33, 42, 49, 49, 52, 55, 55, 58, 60, 67, 67, 72, 72, 77, 88, 88, 88, 110, 110, 130, 186, 192, 192]}, "(ζ, ζ, 0)": {"ζ = 0": [0, 0, 0, 30, 30, 30, 44, 44, 44, 55, 55, 55, 62, 62, 62, 82, 82, 82, 89, 89, 89, 110, 110, 134, 199, 199, 199], "ζ = 1/2*": [19, 29, 32, 34, 36, 37, 46, 50, 53, 54, 55, 55, 61, 62, 67, 75, 76, 78, 85, 88, 91, 111, 111, 131, 189, 192, 196], "ζ = 1": [32, 32, 32, 33, 33, 42, 49, 49, 52, 55, 55, 58, 60, 67, 67, 72, 72, 77, 88, 88, 88, 110, 110, 130, 186, 192, 192]}, "(ζ, ζ, ζ)": {"ζ = 0": [0, 0, 0, 30, 30, 30, 44, 44, 44, 55, 55, 55, 62, 62, 62, 82, 82, 82, 89, 89, 89, 110, 110, 134, 199, 199, 199], "ζ = 1/4*": [14, 14, 29, 32, 32, 33, 45, 45, 49, 55, 55, 57, 60, 63, 63, 78, 80, 80, 87, 87, 91, 110, 110, 133, 194, 194, 199], "ζ = 1/2": [22, 22, 30, 30, 37, 45, 51, 51, 52, 52, 54, 56, 56, 66, 66, 74, 77, 77, 85, 85, 95, 111, 111, 131, 189, 189, 199]}}, "density_of_states": {"bin_width_cm-1": 10, "percent_of_modes": [0, 2, 5, 14, 8, 17, 10, 10, 9, 2, 0, 7, 0, 3, 0, 0, 0, 0, 3, 8]}, "mean_frequency_cm-1": 78, "mean_frequency_by_element_cm-1": {"Cs": 52, "Pd": 164, "I": 72}, "debye_temperature_of_the_mean_frequency_K": 150, "widest_gap_cm-1": 52, "branch_groups": [{"branches": 21, "range_cm-1": [0, 95], "kinetic_energy_percent": {"I": 69, "Cs": 29}}, {"branches": 2, "range_cm-1": [110, 111], "kinetic_energy_percent": {"I": 100}}, {"branches": 1, "range_cm-1": [130, 134], "kinetic_energy_percent": {"I": 100}}, {"branches": 3, "range_cm-1": [186, 199], "kinetic_energy_percent": {"Pd": 80, "I": 20}}], "zero_point_energy_meV_per_atom": 14.5, "vibrational_free_energy_meV_per_atom": {"50 K": 12, "100 K": 0, "200 K": -38, "298 K": -88, "600 K": -286, "1000 K": -609}, "vibrational_entropy_J_per_K_mol_atoms": {"50 K": 14.3, "100 K": 28.0, "200 K": 44.1, "298 K": 53.8, "600 K": 71.1, "1000 K": 83.8}, "isochoric_heat_capacity_J_per_K_mol_atoms": {"50 K": 17.0, "100 K": 22.0, "200 K": 24.1, "298 K": 24.5, "600 K": 24.8, "1000 K": 24.9}, "isochoric_specific_heat_at_298_K_J_per_g_K": 0.195, "mean_on_site_force_constant_N_per_m": {"Cs": 23, "Pd": 190, "I": 50}, "rms_displacement_along_one_axis_at_298_K_Å": {"Cs": 0.173, "Pd": 0.126, "I": 0.168}, "rms_displacement_along_one_axis_at_0_K_Å": {"Cs": 0.052, "Pd": 0.039, "I": 0.05}}, "structure": {"cell": {"a": 11.288}, "sites": [["Cs", "8c", 0.25, 0.25, 0.25], ["Pd", "4a", 0, 0, 0], ["I", "24e", 0.2398, 0, 0]], "relaxed_in": "r²SCAN+rVV10", "starting_structure": "a measured one from the Crystallography Open Database"}, "ground_state": {"method": "r²SCAN+rVV10", "program": "dft", "energy_above_hull_meV_per_atom": 0, "magnetic_order": "none"}, "notes_on_the_results": {"notes": ["The zone's boundary is listed only where a wave doubles the cell. The softest mode there has 72% of its kinetic energy on I and 18% on Cs, and moves the atoms mostly across the wavevector.", "It's calculated as a metal, without LO–TO splitting, so if the real crystal has a gap, the top of each band of modes may be too low.", "The remaining notes are on the crystal's structure and ground state.", "Learned potentials relaxed some other structures of this formula and put them higher, and DFT didn't calculate them, so one may still be lower.", "The ground state's bands, in r²SCAN+rVV10, touch or overlap only slightly, and that functional can close a real gap.", "Spin–orbit coupling takes the ground state's density of states at the Fermi level from 0.10 to 0.07 per eV per atom."]}, "run_times": {"this_property": ["r²SCAN+rVV10 single point (9 atoms, 8×8×8 k-mesh): 53 s on 4 vCPUs (Intel Xeon).", "r²SCAN+rVV10 single point, 16 runs: from 24 s (9 atoms, 12×12×12 k-mesh) to 16 min (18 atoms, 864 k-points) on 16 vCPUs, summing to 78 min.", "phonopy, phonon spectrum and thermal properties from given force constants (9 atoms): 1 s on 4 vCPUs (AMD EPYC).", "phonopy, phonon density of states from given force constants (9 atoms): 2 s on 4 vCPUs (AMD EPYC).", "phonopy, phonon dispersion from given force constants (9 atoms): 2 s on 4 vCPUs (AMD EPYC).", "Together these used 21 vCPU-hours."]}}